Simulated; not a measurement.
{"formula": "Ba2Zn2As2O", "space_group": "C2/m", "property": "effective masses", "method": {"name": "r²SCAN without spin–orbit coupling or phonons, as the bare bands' conductivity masses, averaged over each edge's carriers at 300 K", "program": "The DFT code and BoltzTraP2 26.3.1", "known_error": "In our tests against HSE06 with spin–orbit coupling, r²SCAN's mean masses were 8% off for the electrons of 12 semiconductors and 13% off for the holes of nine, which were mostly too light."}, "notes": ["A carrier's mass is the harmonic mean over directions.", "The distance to the next band is the least at one k-point, among the states within 0.1 eV of the edge.", "Coordinates of k are in the reciprocal axes of the conventional cell.", "The remaining notes are on the crystal's structure and ground state.", "The gap of an oxide of Zn, Cd, In or tetravalent Sn in r²SCAN is often half the real one."], "caution": "Some of these results are doubtful; see the notes after them.", "structure": {"cell": {"a": 12.228, "b": 4.127, "c": 7.495, "beta": 122.56}, "sites": [["Ba", "4i", 0.4558, 0, 0.7148], ["Zn", "4i", 0.1906, 0, 0.081], ["As", "4i", 0.1907, 0, 0.7293], ["O", "2a", 0, 0, 0]], "relaxed_in": "r²SCAN", "starting_structure": "a calculated one, made by putting other elements into a structure from the Materials Project or the Crystallography Open Database and relaxing it with the learned potential PET-OMat"}, "values": {"electron_mass_mₑ": 0.32, "electron_masses_by_direction_mₑ": {"along b": 0.15, "at 6° from c": 0.61, "at 6° from the normal to the bc plane": 0.97}, "electron_density_of_states_mass_mₑ": 0.43, "effective_density_of_conduction_states_at_300_K_per_cm3": 7.2e+18, "conduction_bottom_at": "zone-boundary point k = (1, 0, 0)", "distance_to_the_next_conduction_band_eV": 1.07, "hole_mass_mₑ": 0.59, "hole_masses_by_direction_mₑ": {"along b": 0.26, "at 8° from the normal to the ab plane": 1.2, "at 8° from a": 2.2}, "hole_density_of_states_mass_mₑ": 1.4, "effective_density_of_valence_states_at_300_K_per_cm3": 4.4e+19, "valence_top_at": "Γ", "distance_to_the_next_valence_band_eV": 0.0}, "ground_state": {"method": "r²SCAN", "program": "dft", "energy_above_hull_meV_per_atom": 0, "magnetic_order": "none"}, "notes_on_the_results": {"notes": ["HSE06 puts the valence top at zone-boundary point k = (1, 0, 0), so the holes' masses may differ from these."]}, "run_times": {"this_property": ["r²SCAN single point with band energies (7 atoms, 60 k-points, bands at 94 k-points): 15 s on 4 vCPUs (AMD EPYC).", "r²SCAN single point with band energies, 4 runs (7 atoms, 60 k-points): from 7 s (bands at 320 k-points) to 10 s (bands at 277 k-points) on 16 vCPUs (AMD EPYC), summing to 35 s.", "BoltzTraP2, band interpolation and Boltzmann transport (7 atoms, 3 bands, 605 irreducible k-points): 6 s on 4 vCPUs (AMD EPYC).", "Together these used 11 vCPU-minutes."]}}